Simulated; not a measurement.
{"formula": "PbSn2GeTe4", "space_group": "P2/m", "property": "band gap", "method": {"name": "HSE06, without phonons or spin–orbit coupling, but for the values that name the coupling", "program": "dft", "known_error": "In our tests on 27 semiconductors to which it gave under 1 eV, HSE06 missed the measured gap by 0.2 eV on average."}, "notes": ["The change that spin–orbit coupling makes to the gap is from HSE06 made self-consistent with it.", "The gap with the coupling is the one to compare with measurement.", "In our tests on 16 gaps under 4 eV, HSE06 with the coupling was 0.2 eV narrower than measured on average, and it can be 1 eV narrower in an ionic crystal.", "Coordinates of k are in the reciprocal axes of the conventional cell.", "The remaining notes are on the crystal's structure and ground state.", "The ground state's two gaps alone don't show whether spin–orbit coupling has inverted the bands."], "caution": "Some of these results are doubtful; see the notes after them.", "structure": {"cell": {"a": 7.684, "b": 4.438, "c": 7.716, "beta": 109.43}, "sites": [["Pb", "1a", 0, 0, 0], ["Sn", "1e", 0.5, 0.5, 0], ["Sn", "1g", 0.5, 0, 0.5], ["Ge", "1f", 0, 0.5, 0.5], ["Te", "2m", 0.2412, 0, 0.7358], ["Te", "2n", 0.2496, 0.5, 0.2615]], "relaxed_in": "r²SCAN+rVV10", "starting_structure": "a calculated one from the Alexandria database"}, "values": {"band_gap_eV": 0.28, "gap_type": "indirect, but nearly direct", "valence_top_at": "Γ", "conduction_bottom_at": "zone-boundary point k = (0.5, 0.5, −0.5)", "least_direct_gap_eV": 0.3, "least_direct_gap_at": "Γ", "band_gap_with_spin_orbit_eV": 0.1, "gap_type_with_spin_orbit": "direct, or nearly so", "least_direct_gap_with_spin_orbit_eV": 0.1}, "ground_state": {"method": "r²SCAN+rVV10", "program": "dft", "energy_above_hull_meV_per_atom": 37, "band_gap_eV": 0.13, "band_gap_with_spin_orbit_eV": 0.07, "magnetic_order": "none"}, "notes_on_the_results": {"notes": ["In so narrow a gap the coupling may have inverted the bands, which this calculation doesn't check."]}, "run_times": {"this_property": ["HSE06 single point with band energies, 12 runs (8 atoms): from 14 s (45 k-points, bands at 7 k-points) to 48 s (54 k-points, bands at 5 k-points) on 16 vCPUs, summing to 5.4 min.", "HSE06+SOC single point with band energies, 5 runs (8 atoms, 45 k-points): from 2.3 min (bands at 7 k-points) to 4.2 min (bands at 2 k-points) on 32 vCPUs (Intel Xeon), summing to 14 min.", "Together these used 9.0 vCPU-hours."]}}